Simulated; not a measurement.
{"formula": "Cu2CdGeTe4", "space_group": "I-42m", "property": "point defect", "of": {"defect": "Cu vacancy"}, "method": {"name": "r²SCAN+rVV10 supercell at one k-point, searched from several starting structures in PBEsol, corrected for its size, and set against HSE06's band edges", "program": "VASP 6.6.1, with our DFT code for the band edges and the permittivity, and pydefect 0.10.1 for the correction", "known_error": "This sort of defect wasn't checked systematically, but donors' levels deeper than 0.1 eV were 0.4 eV from measured ones on average, and anion vacancies' 0.6 eV; formation energies were 0.5 eV off for Schottky and Frenkel pairs, nearly all in halides, and a like calculation of neutral oxygen vacancies was 0.8 eV off."}, "notes": ["The remaining notes are on the crystal's structure and ground state.", "r²SCAN+rVV10 puts Cu's and Ag's filled d levels too high, so such a compound's gap is typically 0.6 to 1.1 eV too narrow, and can close.", "With spin–orbit coupling a gap in r²SCAN+rVV10 is usually too narrow, so it needn't be nearer the real one than the gap without."], "caution": "Some of these results are doubtful; see the notes after them.", "values": {"host_band_gap_eV": 0.68, "stable_charges": [0, -1], "transition_levels": [{"charges": "0/-1", "above_valence_band_eV": 0.04, "below_conduction_band_eV": 0.65, "kind": "shallow acceptor"}], "formation_energy_with_fermi_level_at_valence_band_top_eV": {"0": 0.29, "-1": 0.33}, "formation_energy_with_fermi_level_in_mid_gap_eV": -0.02, "growth_for_these_energies": {"favours_the_defect": "most", "chemical_potentials_from_elements_at_0_K_eV": {"Cu": -0.27}, "in_equilibrium_with": ["the phases into which the crystal would decompose, in its place", "elemental Te", "solid CdTe from the Materials Project", "solid GeTe from Alexandria"]}, "opposite_growth": {"chemical_potentials_from_elements_at_0_K_eV": {"Cu": -0.13}, "in_equilibrium_with": ["the phases into which the crystal would decompose, in its place", "elemental Ge", "solid CdTe from the Materials Project", "solid Cu₃GeTe₄ (structure by analogy)"], "adds_to_formation_energy_eV": 0.14}}, "structure": {"cell": {"a": 6.151, "c": 11.914}, "sites": [["Cu", "4d", 0, 0.5, 0.25], ["Cd", "2a", 0, 0, 0], ["Ge", "2b", 0, 0, 0.5], ["Te", "8i", 0.2359, 0.2359, 0.3623]], "relaxed_in": "r²SCAN+rVV10", "starting_structure": "a calculated one from the Materials Project"}, "ground_state": {"method": "r²SCAN+rVV10", "program": "our DFT code", "energy_above_hull_meV_per_atom": 13, "magnetic_order": "none"}, "notes_on_the_results": {"notes": ["Charges from +1 to −1 were calculated, in a supercell of 48 atoms whose images lie 11.4 Å apart. There, at one mean-value k-point, away from Γ, VASP relaxed six defect structures with PBEsol, and then, with r²SCAN+rVV10, the best at each charge that the defect held. A relaxation stops, often at its first step in the second functional, once it is predicted to gain under 4 meV more in the first or 8 meV in the second, and that gain is counted. One that runs out of steps may have up to 50 meV left. The size correction (after Kumagai and Oba) uses a static permittivity of 13.0 to 13.9 by axis, from our DFT code's perturbation theory with r²SCAN. That functional gives this crystal a direct gap of only 0.22 eV, so the permittivity is a rough one, from a coarse k-mesh that avoids the points of high symmetry.", "Aligned by the mean electrostatic potential, HSE06's valence-band top lies 0.39 eV below r²SCAN+rVV10's, and its conduction-band bottom 0.13 eV above r²SCAN+rVV10's, whose gap is 0.16 eV with the supercell's settings. Spin–orbit coupling is left out, and may narrow that gap by up to a few tenths of an eV. Unless it is said below, a deep level stays put while those edges move, so its depth changes by that edge's shift.", "The level (0/−1) is shallow: no deeper state of its hole was found by a search that began in PBEsol, and a hydrogen-like model with a calculated band mass of 0.49 free-electron masses binds it by roughly 0.037 eV.", "At a charge of −1, its 4 nearest Te (at first 2.56 Å away) move about 0.15 Å inwards.", "These energies put the crystal 13 meV per atom above its competing phases of other formulas, which is within the functional's error, so it is taken as level with them, which narrows the chemical potentials' range or fixes them.", "With the Fermi level less than 0.36 eV below the conduction-band bottom its energy is below zero, so it would form until it had pushed the Fermi level back."]}, "run_times": {"this_property": ["Our DFT code, r²SCAN single point, 2 runs (8 atoms): 18 s (75 k-points) and 19 s (200 k-points) on 4 vCPUs (Intel Xeon).", "Our DFT code, r²SCAN single point with band energies, 5 runs (8 atoms): from 10 s (5×5×5 k-mesh, bands at 7 k-points) to 24 s (75 k-points, bands at 4 k-points) on 4 vCPUs, summing to 88 s.", "Our DFT code, HSE06 single point with band energies, 2 runs (8 atoms, 75 k-points): 49 s (bands at 3 k-points) and 61 s (bands at 1 k-point) on 16 vCPUs.", "Our DFT code, HSE06 single point (8 atoms, 75 k-points): 29 s on 16 vCPUs (AMD EPYC).", "Our DFT code, r²SCAN DFPT permittivity and Born charges with their ground state (8 atoms, 32 k-points): 5.6 min on 4 vCPUs (AMD EPYC 9R45).", "Our DFT code, r²SCAN DFPT Γ-point phonons with their ground state (8 atoms, 32 k-points): 66 min on 4 vCPUs (AMD EPYC 7R43).", "pydefect, finite-size charge corrections, 5 runs: 2 to 3 s each on 4 vCPUs, summing to 13 s.", "Its runs, timed or not, include those on the perfect crystal, and any on an element, but not those behind its hull of competing phases."]}}